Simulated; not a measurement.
{"series": "ZrO2 with n Ba on cation sites and 2n Nb on cation sites, in a cell of 32 formula units, stress-free", "what_changes": "the number n", "about": "These values are gathered from the members' own records, and the series may have further members that aren't given here. A pair of members is compared in the methods that have both. The methods disagree on it if two put it in opposite orders, each by more than any stated margin, and it's otherwise too close to tell if one is within that margin. Signs are counted likewise. A percentage is null where the mean size is within the margin. Agreement between methods doesn't show that they're right.", "quantities": [{"quantity": "the monoclinic (P2₁/c) phase's energy over the polar phase's, in meV per formula unit"}, {"quantity": "the tetragonal (P4₂/nmc) phase's energy over the polar phase's, in meV per formula unit"}, {"quantity": "the polar phase's gap, in eV", "methods_and_checks": ["DFT, from structures that the learned potential PET-MAD proposed. Each semilocal functional has its own relaxations, and any other method is a single point on those of r²SCAN+rVV10. The gap counts a defect's level. The nearest checks against measurements follow. The HSE06 gap, against a film of Hf0.5Zr0.5O2: 6% too high on 1 value (mark 10%). This met our marks."], "agreement": {"margin": 0.03, "all methods": {"on_each_pair's_order": {"agree": 3, "disagree": 0}}, "r²SCAN against r²SCAN+rVV10": {"on_each_pair's_order": {"agree": 3, "disagree": 0}, "mean_difference": 0.0367, "mean_absolute_difference_as_percent_of_the_mean_size": 1.0}, "PBEsol against r²SCAN+rVV10": {"on_each_pair's_order": {"agree": 3, "disagree": 0}, "mean_difference": -0.427, "mean_absolute_difference_as_percent_of_the_mean_size": 12.0}, "HSE06 against r²SCAN+rVV10": {"on_each_pair's_order": {"agree": 3, "disagree": 0}, "mean_difference": 1.08, "mean_absolute_difference_as_percent_of_the_mean_size": 30.3}}}, {"quantity": "the barrier to uniform reversal by the tetragonal structure, in meV per formula unit"}, {"quantity": "the barrier to uniform reversal across the cation planes, in meV per formula unit"}, {"quantity": "the barrier on the lowest free path found, in meV per formula unit"}, {"quantity": "the polarisation that reverses by the tetragonal structure, in μC/cm²", "methods_and_checks": ["DFT, from structures that the learned potential PET-MAD proposed. Each semilocal functional has its own relaxations, and any other method is a single point on those of r²SCAN+rVV10. The nearest checks against measurements follow, for r²SCAN+rVV10. The polarisation by the tetragonal route, against spontaneous ones inferred from Y-doped HfO2 films: 12% off on 3 values (mark 20%). This met our marks. That polarisation, against √3 times the remanent one of (111) HfO2 films with Ce, Y or Zr: 2.1 times as large on 5 values (mark 20%); the changes are 46% off; 2 of 2 go the right way. This missed our marks. A remanent value counts only the part of a film that is polar and switches."], "agreement": {"margin": 0.3, "all methods": {"on_each_pair's_order": {"agree": 0, "disagree": 2, "too_close_to_tell": 1}}, "r²SCAN against r²SCAN+rVV10": {"on_each_pair's_order": {"agree": 1, "disagree": 0, "too_close_to_tell": 2}, "mean_difference": -3.2, "mean_absolute_difference_as_percent_of_the_mean_size": 6.0}, "PBEsol against r²SCAN+rVV10": {"on_each_pair's_order": {"agree": 1, "disagree": 0, "too_close_to_tell": 2}, "mean_difference": 0.533, "mean_absolute_difference_as_percent_of_the_mean_size": 1.0}}}, {"quantity": "the polarisation that reverses across the cation planes, in μC/cm²", "methods_and_checks": ["DFT, from structures that the learned potential PET-MAD proposed. Each semilocal functional has its own relaxations, and any other method is a single point on those of r²SCAN+rVV10. The nearest checks against measurements follow, for r²SCAN+rVV10. The polarisation by the tetragonal route, against spontaneous ones inferred from Y-doped HfO2 films: 12% off on 3 values (mark 20%). This met our marks. That polarisation, against √3 times the remanent one of (111) HfO2 films with Ce, Y or Zr: 2.1 times as large on 5 values (mark 20%); the changes are 46% off; 2 of 2 go the right way. This missed our marks. A remanent value counts only the part of a film that is polar and switches."], "agreement": {"margin": 0.3, "all methods": {"on_each_pair's_order": {"agree": 2, "disagree": 0, "too_close_to_tell": 1}}, "r²SCAN against r²SCAN+rVV10": {"on_each_pair's_order": {"agree": 2, "disagree": 0, "too_close_to_tell": 1}, "mean_difference": 2.17}, "PBEsol against r²SCAN+rVV10": {"on_each_pair's_order": {"agree": 2, "disagree": 0, "too_close_to_tell": 1}, "mean_difference": 0.167, "mean_absolute_difference_as_percent_of_the_mean_size": 0.6}}}]}